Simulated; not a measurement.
{"formula": "ZnCr2VO6", "space_group": "P1", "property": "relaxed structure and formation energy", "method": {"name": "r²SCAN+U (U = 1 eV on Cr and 1 eV on V)", "program": "dft", "known_error": "On oxides and halides with a U in our tests, it missed measured formation enthalpies by 0.03 eV per atom and volumes by 1% on average. Its competing phases and elements may have used any of our builds. Put on one zero, their energies agreed within 0.13 meV per atom in nine of ten, but about one magnetic run in fifty ended in another state."}, "notes": ["A learned potential took the relaxation's first steps, and DFT finished it. No distortion of lower symmetry was looked for, except any that an order of spins or orbitals brings, so the crystal may be unstable against one.", "The hull is built from a list of measured and predicted phases of these elements, in the same method. Most of those were relaxed by a learned potential and then loosely by DFT, which in a few left the potential's cell as it was.", "The energies of the metals with a U, and of O₂, F₂ and Cl₂, each have a shift that is fitted to measured formation enthalpies.", "A label such as Cr1 counts that element's sites, in the structure's order.", "The formation energy is relative to hcp Zn, Cr's fitted energy, V's fitted energy and O₂'s fitted energy.", "Our list of phases has no other structure of this formula, so none was compared.", "In our tests on oxides, the gap in r²SCAN with a U missed measured ones by 0.5 eV on average, and was about as often too wide as too narrow.", "r²SCAN+U can choose the wrong magnetic order, or give one to a crystal that really has none."], "caution": "Some of these results are doubtful; see the notes after them.", "values": {"formation_energy_eV_per_atom": -2.246, "energy_above_hull_meV_per_atom": 76, "band_gap_eV": 0.95, "gap_is_direct": false, "least_direct_gap_eV": 1.01, "density_g_per_cm3": 5.3, "volume_Å3_per_atom": 9.91, "magnetic_order": "ferromagnetic", "kind_of_order_is_decided_in_this_method": false, "net_moment_μB_per_formula_unit": 7.0, "dimensions_of_bonding": 3, "is_polar": true, "nearest_neighbours_Å": {"V–O": 1.8, "Zn–O": 1.95, "Cr–O": 1.96}, "neighbours": {"Zn": "6 O at 1.95 to 2.42 Å [ZnO₆ octahedron, uneven bonds, angles 71 to 112°]", "Cr1 and Cr2": "6 O at 1.96 to 2.05 Å [CrO₆ octahedron, angles 78 to 99°]", "V": "6 O at 1.80 to 2.03 Å [VO₆ octahedron, uneven bonds, angles 77 to 105°]", "O1, O3 and O5": "1 Zn at 1.96 to 2.19 Å, 2 Cr at 1.96 to 2.01 Å and 1 V at 1.95 to 2.03 Å", "O2 and O4": "1 V at 1.80 to 1.89 Å, 2 Cr at 1.96 to 2.05 Å and 1 Zn at 2.42 Å", "O6": "1 Zn at 1.95 Å, 2 Cr at 1.97 and 2.01 Å and 1 V at 2.02 Å"}, "shortest_distances_of_other_pairs_Å": {"Cr–V": 2.75, "Zn–Cr": 2.93, "Zn–V": 3.52, "Cr–Cr": 3.6}, "lowest_mixture_of_other_formulas": [{"formula": "ZnCr2O4", "space_group": "Fd-3m", "share_of_atoms": 0.7, "formation_energy_eV_per_atom": -2.261, "structure_is_from": "the Materials Project"}, {"formula": "VO2", "space_group": "P2_1/c", "share_of_atoms": 0.3, "formation_energy_eV_per_atom": -2.465, "structure_is_from": "our own calculations"}], "energy_above_that_mixture_meV_per_atom": 76}, "structure": {"cell": {"a": 4.979, "b": 5.024, "c": 5.366, "alpha": 90.88, "beta": 117.24, "gamma": 119.24}, "sites": [["Zn", "1a", 0, 0, 0], ["Cr", "1a", 0.4422, 0.2138, 0.6467], ["Cr", "1a", 0.4506, 0.7221, 0.158], ["V", "1a", 0.0416, 0.5201, 0.5526], ["O", "1a", 0.2692, 0.9262, 0.8613], ["O", "1a", 0.274, 0.8085, 0.3874], ["O", "1a", 0.5286, 0.5985, 0.8545], ["O", "1a", 0.5962, 0.4493, 0.3812], ["O", "1a", 0.9495, 0.1252, 0.3627], ["O", "1a", 0.9512, 0.3383, 0.8604]], "relaxed_in": "r²SCAN+U (U = 1 eV on Cr and 1 eV on V)", "before_relaxation": {"source": "a calculated one from the Alexandria database", "space_group": "P1", "cell": {"a": 5.066, "b": 5.114, "c": 5.465, "alpha": 90.88, "beta": 117.22, "gamma": 119.29}, "sites": [["Zn", "1a", 0, 0, 0], ["Cr", "1a", 0.4407, 0.2126, 0.6458], ["Cr", "1a", 0.4506, 0.7216, 0.159], ["V", "1a", 0.0443, 0.5204, 0.5553], ["O", "1a", 0.2663, 0.9236, 0.8601], ["O", "1a", 0.2699, 0.8073, 0.3852], ["O", "1a", 0.5262, 0.5986, 0.8522], ["O", "1a", 0.5945, 0.4464, 0.3795], ["O", "1a", 0.9491, 0.1255, 0.3624], ["O", "1a", 0.9503, 0.3368, 0.8587]]}}, "notes_on_the_results": {"notes": ["Through its 6 O, Zn shares a face with 1 Cr, edges with 3 Cr, and corners with 3 Cr and 6 V. Through its 6 O, Cr1 shares a face with 1 Zn, edges with 3 V, and corners with 3 Zn and 6 Cr (Cr–O–Cr 130 to 139°). Through its 6 O, Cr2 shares a face with 1 V, edges with 3 Zn, and corners with 6 Cr (Cr–O–Cr 130 to 139°) and 3 V. Through its 6 O, V shares a face with 1 Cr, edges with 3 Cr, and corners with 6 Zn and 3 Cr.", "The magnetic order is undecided, since the lowest states are too close to rank with confidence.", "The gap depends on the order: in r²SCAN+U and on the same k-points, another state, with opposed spins and no net moment, has a gap that is 0.30 eV wider.", "Occupations of the d shells' natural orbitals, out of 1 for each spin, with U = 1 eV on Cr and 1 eV on V: Cr1, majority 0.98, 0.97 × 2, 0.32, 0.31 and minority 0.24, 0.23, 0.09 × 3; Cr2, majority 0.98 × 2, 0.97, 0.33, 0.31 and minority 0.23, 0.22, 0.09, 0.08 × 2; V, majority 0.98, 0.36, 0.31, 0.26, 0.25 and minority 0.30, 0.28, 0.17, 0.16, 0.11.", "The electrons with a U may settle in several states, and this is the lowest that a search found in this cell.", "The band gap is indirect, from a point near k = (0.46, −0.31, 0.08) to the zone-boundary point k = (0.5, 0, 0). Both edges of the gap belong to the majority spin. The least direct gap within one spin lies at a point near k = (0.5, −0.18, 0.08). Here k is in the reciprocal axes of the conventional cell."]}, "run_times": {"relaxation_and_ground_state": ["The learned potential PET-OMat, first guess at the structure, which DFT may not use (10 atoms): 10 s on 4 vCPUs (AMD EPYC).", "r²SCAN+U single point, 2 runs (10 atoms, 90 k-points, spin-polarised): 19 to 21 s each on 4 vCPUs (AMD EPYC).", "r²SCAN+U search for the lowest filling of the orbitals, 2 runs (10 atoms, 3×3×3 k-mesh, spin-polarised, light settings): 16 to 47 s each on 4 vCPUs (AMD EPYC).", "r²SCAN+U relaxation, 6 runs (spin-polarised): from 32 s (10 atoms, 448 k-points, 2 steps) to 54 s (20 atoms, 60 k-points, 10 steps) on 16 vCPUs (AMD EPYC), summing to 4.0 min.", "r²SCAN+U single point, 39 runs (spin-polarised): from 11 s (10 atoms, 256 k-points, light settings) to 45 s (20 atoms, 224 k-points) on 16 vCPUs (AMD EPYC), summing to 12 min.", "r²SCAN+U single point, 3 runs (10 atoms, light settings): from 11 s (60 k-points, spin-polarised) to 21 s (6×6×6 k-mesh) on 4 vCPUs (AMD EPYC), summing to 45 s.", "r²SCAN+U single point with band energies, 2 runs (10 atoms, 448 k-points, spin-polarised): 28 s (bands at 68 k-points) and 46 s (bands at 657 k-points) on 16 vCPUs (AMD EPYC).", "Together these used 4.7 vCPU-hours."]}}